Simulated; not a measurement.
{"formula": "Gd5Bi3", "space_group": "P6_3/mcm", "property": "electric field gradients and quadrupole couplings", "method": {"name": "r²SCAN+rVV10", "program": "dft", "known_error": "In our tests on 74 crystals, none a known magnet or with a U, 83 quadrupole couplings lay typically 10% from the measured ones, but small ones can be far off, and in four salts with nearly degenerate d orbitals Fe's Mössbauer splittings were mostly 1.6 to 3 times too large."}, "notes": ["The gradients are for atoms at rest. Vzz is the tensor's principal value of largest size. A coupling is the size of eQVzz/h, for the isotope's tabulated quadrupole moment Q (Stone, IAEA, INDC(NDS)-0833, 2021, and for Bi arXiv:2503.19488). A site's number counts its element's sites in the structure's order. The gradients are calculated with harder PAW data than usual, which can change the gradients at elements other than Bi by about a tenth.", "Spin–orbit coupling is left out, which can move the gradients at and beside Gd and Bi. In our tests it moved some heavy elements' by next to nothing, and Bi's in Bi₂Se₃ by over half.", "The gradient at Gd1 and Gd2 is less sure than the known error says: in our tests on three metals, Gd's was 0.4 to 1.6 times the measured one.", "The remaining notes are on the crystal's structure and ground state.", "A non-collinear magnetic order, of which none was calculated, may be lower."], "caution": "Some of these results are doubtful; see the notes after them.", "structure": {"cell": {"a": 9.25, "c": 6.41}, "sites": [["Gd", "4d", "1/3", "2/3", 0], ["Gd", "6g", 0.2505, 0, 0.25], ["Bi", "6g", 0.6138, 0, 0.25]], "relaxed_in": "r²SCAN+rVV10", "starting_structure": "a calculated one from the Open Quantum Materials Database"}, "values": {"sites": {"Gd1": {"Vzz_1e21_V_per_m2": 5.4, "asymmetry": 0.18, "isotope": "155Gd", "quadrupole_coupling_size_MHz": 166, "highest_NQR_line_MHz": 83.3}, "Gd2": {"Vzz_1e21_V_per_m2": -8.36, "asymmetry": 0.01, "isotope": "155Gd", "quadrupole_coupling_size_MHz": 257, "highest_NQR_line_MHz": 128}, "Bi": {"Vzz_1e21_V_per_m2": 16.7, "asymmetry": 0.14, "isotope": "209Bi", "quadrupole_coupling_size_MHz": 170, "highest_NQR_line_MHz": 28.3}}}, "ground_state": {"method": "r²SCAN+rVV10", "program": "dft", "energy_above_hull_meV_per_atom": 0, "magnetic_order": "antiferromagnetic"}, "notes_on_the_results": {"notes": ["Among the atoms of Bi, Vzz lies along 2 different directions.", "By Löwdin's projections, Bi's p orbital along the axis of Vzz holds 1.22 electrons, and the two across it 1.25 each on average. These counts move charge from anions to cations, so they compare only between sites with like neighbours, and to about 0.03 electron. In our tests an imbalance of under 0.2 electron followed the gradient poorly.", "At Gd1 and Gd2, a coarser mesh of k-points may change the gradient by up to a quarter, or by 0.04 × 10²¹ V/m² where it is small.", "The gradients are those of the magnetic state, whose order, uneven filling of the orbitals or slight distortion can give a site a gradient or an asymmetry that the structure's symmetry forbids. Where it makes a site's atoms differ, the largest is given. Vzz runs from −11.7 to +16.7 at Bi and from −8.36 to −6.19 at Gd2. An NQR line leaves out the hyperfine field of that order, which would split it.", "The remaining notes are on the crystal's structure and ground state.", "In its magnetic order, a distortion strains the crystal by up to 0.4% and shifts atoms by up to 0.09 Å, which is averaged out in the structure that is given.", "r²SCAN+rVV10 can choose the wrong magnetic order in a metal."]}, "run_times": {"this_property": ["r²SCAN+rVV10 single point with electric field gradients, 2 runs (32 atoms, spin-polarised, 800 eV cutoff): 11 min (60 k-points) and 50 min (120 k-points) on 32 vCPUs (AMD EPYC).", "r²SCAN+rVV10 single point (32 atoms, 144 k-points, spin-polarised): 45 min on 16 vCPUs (AMD EPYC).", "Together these used 45 vCPU-hours."]}}